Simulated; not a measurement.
{"formula": "Nb3Co8Zn", "space_group": "R3m", "property": "relaxed structure and formation energy", "method": {"name": "r²SCAN", "program": "dft", "known_error": "On magnetic metals in our tests, it missed measured formation enthalpies by 0.08 eV per atom and volumes by 2% on average. Its competing phases and elements may have used any of our builds. Put on one zero, their energies agreed within 0.13 meV per atom in nine of ten, but about one magnetic run in fifty ended in another state."}, "notes": ["A learned potential took the relaxation's first steps, and DFT finished it. No distortion of lower symmetry was looked for, except any that an order of spins or orbitals brings, so the crystal may be unstable against one.", "The hull is built from a list of measured and predicted phases of these elements, in the same method. Most of those were relaxed by a learned potential and then loosely by DFT, which in a few left the potential's cell as it was.", "In our tests the cohesive energies of 22 transition metals missed by 0.4 eV per atom on average, and a compound carries its elements' errors in proportion.", "The states at the Fermi level are averaged over about 0.1 eV.", "A label such as Nb1 counts that element's sites, in the structure's order.", "The formation energy is relative to bcc Nb, ferromagnetic fcc Co (lower in r²SCAN than its usual form) and hcp Zn.", "Our list of phases has no other structure of this formula, so none was compared.", "r²SCAN puts the magnetic metals Cr, Fe and Co too low in energy beside many of their compounds, so one that has been made can seem unstable, most of all where that element is among its competing phases. In our tests, the formation energies of CoSb, Co₂P, Zr₂Co, HfCo₂, FeGe, FeSi and Cr₃Si lay about 0.1 to 0.2 eV per atom above measured ones, but those of Pt's alloys with Cr or Fe (CrPt₃, FePt, FePt₃ and Fe₃Pt) lay about as far below.", "r²SCAN can give a metal moments that are too large, or that the real one lacks, and can choose the wrong order."], "structure": {"cell": {"a": 4.757, "c": 23.328}, "sites": [["Nb", "3a", 0, 0, 0], ["Nb", "3a", 0, 0, 0.1251], ["Nb", "3a", 0, 0, 0.5026], ["Co", "3a", 0, 0, 0.3137], ["Co", "3a", 0, 0, 0.8136], ["Co", "9b", 0.1673, 0.8327, 0.3958], ["Co", "9b", 0.1658, 0.8342, 0.8976], ["Zn", "3a", 0, 0, 0.6271]], "relaxed_in": "r²SCAN", "before_relaxation": {"source": "a calculated one from the Alexandria database", "space_group": "R3m", "cell": {"a": 4.729, "c": 23.203}, "sites": [["Nb", "3a", 0, 0, 0], ["Nb", "3a", 0, 0, 0.1257], ["Nb", "3a", 0, 0, 0.5105], ["Co", "3a", 0, 0, 0.3168], ["Co", "3a", 0, 0, 0.8173], ["Co", "9b", 0.1666, 0.8334, 0.4016], ["Co", "9b", 0.1687, 0.8313, 0.9001], ["Zn", "3a", 0, 0, 0.6325]]}}, "values": {"formation_energy_eV_per_atom": -0.05, "energy_above_hull_meV_per_atom": 53, "cohesive_energy_eV_per_atom": 4.93, "band_gap_eV": 0.0, "states_at_fermi_level_per_eV_per_atom": 1.13, "unenhanced_sommerfeld_coefficient_mJ_per_K2_per_mol_of_atoms": 2.66, "density_g_per_cm3": 8.89, "volume_Å3_per_atom": 12.7, "magnetic_order": "ferromagnetic", "kind_of_order_is_decided_in_this_method": true, "net_moment_μB_per_formula_unit": 12.45, "dimensions_of_bonding": 3, "is_polar": true, "nearest_neighbours_Å": {"Co–Co": 2.36, "Co–Zn": 2.75, "Nb–Co": 2.75}, "neighbours": {"Nb1": "12 Co (3 at 2.75, 3 at 2.78 and 6 at 2.79 Å), 3 Zn at 2.90 Å and 1 Nb at 2.92 Å", "Nb2": "12 Co (9 at 2.79 and 3 at 2.83 Å) and 4 Nb (1 at 2.92 and 3 at 2.93 Å)", "Nb3": "12 Co (6 at 2.78, 3 at 2.80 and 3 at 2.85 Å), 1 Zn at 2.91 Å and 3 Nb at 2.93 Å", "Co1": "6 Co (3 at 2.36 and 3 at 2.37 Å), 3 Nb at 2.78 Å and 3 Zn at 2.79 Å [icosahedron]", "Co2": "6 Co (3 at 2.39 and 3 at 2.40 Å) and 6 Nb (3 at 2.79 and 3 at 2.80 Å) [icosahedron]", "Co3": "6 Co at 2.36 to 2.40 Å, 1 Zn at 2.75 Å and 5 Nb (4 at 2.79 and 1 at 2.85 Å) [icosahedron]", "Co4": "6 Co (3 at 2.37 and 3 at 2.39 Å), 4 Nb (1 at 2.75, 2 at 2.78 and 1 at 2.83 Å) and 2 Zn at 2.79 Å [icosahedron]", "Zn": "12 Co (3 at 2.75 and 9 at 2.79 Å) and 4 Nb (3 at 2.90 and 1 at 2.91 Å)"}, "lowest_mixture_of_other_formulas": [{"formula": "NbCo", "space_group": "Pm-3m", "share_of_atoms": 0.333, "formation_energy_eV_per_atom": -0.127, "structure_is_from": "the Materials Project"}, {"formula": "NbCo2Zn", "space_group": "Fm-3m", "share_of_atoms": 0.333, "formation_energy_eV_per_atom": -0.182, "structure_is_from": "the Materials Project"}, {"formula": "Co", "share_of_atoms": 0.333}], "energy_above_that_mixture_meV_per_atom": 53}, "run_times": {"relaxation_and_ground_state": ["The learned potential PET-OMat, first guess at the structure, which DFT may not use (12 atoms): 8 s on 4 vCPUs (Intel Xeon).", "r²SCAN single point, 11 runs (12 atoms): from 15 s (256 k-points, light settings) to 1.9 min (256 k-points, spin-polarised, light settings) on 4 vCPUs, summing to 9.0 min.", "r²SCAN single point, 14 runs (spin-polarised): from 17 s to 1.7 min (both of those: 24 atoms, 128 k-points, light settings) on 16 vCPUs (AMD EPYC), summing to 8.1 min.", "r²SCAN relaxation, 4 runs (spin-polarised): from 31 s (12 atoms, 256 k-points, 7 steps) to 65 s (24 atoms, 128 k-points, 7 steps) on 16 vCPUs, summing to 3.0 min.", "r²SCAN single point (12 atoms, 256 k-points, spin-polarised, light settings): 86 s on 16 vCPUs (Intel Xeon).", "r²SCAN single point with band energies (12 atoms, 784 k-points, bands at 154 k-points, spin-polarised): 52 s on 16 vCPUs (AMD EPYC).", "Together these used 4.2 vCPU-hours."]}}